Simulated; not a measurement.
{"formula": "MgCdTe2", "space_group": "Pmc2_1", "property": "point defect", "of": {"defect": "interstitial Cd"}, "method": {"name": "r²SCAN+rVV10 supercell at one k-point, searched from several starting structures in PBEsol, corrected for its size, and set against HSE06's band edges", "program": "VASP 6.6.1, with our DFT code for the band edges and the permittivity, and pydefect 0.10.1 for the correction", "known_error": "This sort of defect wasn't checked systematically, but donors' levels deeper than 0.1 eV were 0.4 eV from measured ones on average, and anion vacancies' 0.6 eV; formation energies were 0.5 eV off for Schottky and Frenkel pairs, nearly all in halides, and a like calculation of neutral oxygen vacancies was 0.8 eV off."}, "notes": ["Charges from +2 to 0 were calculated, in a supercell of 48 atoms whose images lie 10.9 Å apart. There, at one mean-value k-point, away from Γ, VASP relaxed seven defect structures with PBEsol, and then, with r²SCAN+rVV10, the best at each charge that the defect held. A relaxation stops, often at its first step in the second functional, once it is predicted to gain under 4 meV more in the first or 8 meV in the second, and that gain is counted. One that runs out of steps may have up to 50 meV left. The size correction (after Kumagai and Oba) uses a static permittivity of 8.3 to 8.8 by axis.", "Each charge's spin was chosen in PBEsol, at a k-point that splits degenerate levels, so a higher one may be the true one. Only its likeliest places were calculated, so a lower one may have been missed. Only the nearest neighbours are listed, so longer bonds may be left out. HSE06 often makes so wide a gap too narrow, by a few tenths of an eV or, in the widest, by over 2 eV, so levels may lie further from one edge or both than is given, and one just inside the true gap may be missed. The edges' error also passes into the formation energies of charged states, and of those with a shallow or localised carrier.", "The remaining notes are on the crystal's structure and ground state.", "The gap in r²SCAN+rVV10 is typically 20 to 30% too narrow, by our tests.", "With spin–orbit coupling a gap in r²SCAN+rVV10 is usually too narrow, so it needn't be nearer the real one than the gap without."], "caution": "Some of these results are doubtful; see the notes after them.", "values": {"host_band_gap_eV": 2.42, "stable_charges": [2, 1, 0], "further_charges_may_be_stable": true, "transition_levels": [{"charges": "+2/+1", "above_valence_band_eV": 0.95, "below_conduction_band_eV": 1.46}, {"charges": "+1/0", "above_valence_band_eV": 1.39, "below_conduction_band_eV": 1.03}], "formation_energy_with_fermi_level_at_valence_band_top_eV": {"+2": -0.79, "+1": 0.17, "0": 1.56}, "formation_energy_with_fermi_level_in_mid_gap_eV": 1.38, "growth_for_these_energies": {"favours_the_defect": "most", "chemical_potentials_from_elements_at_0_K_eV": {"Cd": 0.0}, "in_equilibrium_with": ["elemental Cd"]}, "opposite_growth": {"chemical_potentials_from_elements_at_0_K_eV": {"Cd": -0.94}, "in_equilibrium_with": ["solid MgTe₂ from the Materials Project"], "adds_to_formation_energy_eV": 0.94}, "unpaired_electrons": {"+2": 0, "+1": 1, "0": 0}, "capture_of_a_carrier": {"charge_before": 0, "captures": "hole", "zero_phonon_line_eV": 1.39, "relaxation_energy_eV": 0.25, "mean_phonon_energy_meV": 21, "huang_rhys_factor": 12.1, "classical_barrier_to_nonradiative_capture_eV": 1.29, "emission_peak_if_radiative_eV": 1.14, "emission_width_at_300_K_eV": 0.28}}, "structure": {"cell": {"a": 4.588, "b": 7.908, "c": 7.498}, "sites": [["Mg", "2a", 0, 0.1665, 0], ["Cd", "2b", 0.5, 0.3332, 0.4986], ["Te", "2a", 0, 0.1639, 0.6283], ["Te", "2b", 0.5, 0.3293, 0.1211]], "relaxed_in": "r²SCAN+rVV10", "starting_structure": "a calculated one from the Alexandria database"}, "ground_state": {"method": "r²SCAN+rVV10", "program": "our DFT code", "energy_above_hull_meV_per_atom": 4, "magnetic_order": "none"}, "notes_on_the_results": {"notes": ["Aligned by the mean electrostatic potential, HSE06's valence-band top lies 0.25 eV below r²SCAN+rVV10's, and its conduction-band bottom 0.11 eV above r²SCAN+rVV10's, whose gap is 2.06 eV with the supercell's settings. These values leave out spin–orbit coupling, which narrows the ground state's gap by 0.25 eV. Unless it is said below, a deep level stays put while those edges move, so its depth changes by that edge's shift.", "At a charge of +2, it has 6 Te at 2.94 to 3.43 Å, 1 Cd at 3.08 Å and 2 Mg at 3.20 Å. At a charge of +1, with one unpaired electron and 43% of the atoms' spin on one Cd, it has 6 Te at 3.03 to 3.50 Å, 4 Mg at 3.09 to 3.62 Å and 2 Cd at 3.10 to 3.59 Å. At a charge of 0, it has 4 Mg at 2.97 to 3.53 Å, 2 Cd at 3.05 to 3.52 Å and 6 Te at 3.09 to 3.58 Å.", "These energies put the crystal 4 meV per atom above its competing phases of other formulas, which is within the functional's error, so it is taken as level with them, which narrows the chemical potentials' range or fixes them.", "At a charge of 0 the defect can capture a hole from the valence-band top, which frees 1.39 eV. The atoms then move, by 3.7 amu^½ Å in mass-weighted distance, and give 0.25 eV to phonons, so the emission peaks at 1.14 eV. Of that relaxation, 0.08 eV is the correction for the cell's size, mostly for the ions' polarisation beyond it. The motion and its forces are only those within the cell. By the forces that set off that motion, the phonons' mean energy is 21 meV, and so the Huang–Rhys factor is 12. That makes the band 0.17 eV wide at half its height in the cold, and 0.28 eV at 300 K. The two states' parabolas cross 1.3 eV up, which is the classical barrier to capture without light. Any error in HSE06's gap passes into these energies. Stiff modes rule the phonons' mean energy, so the Huang–Rhys factor is a lower bound. In our tests in GaN, this method's emission peaks were 0.15 to 0.9 eV too low.", "No run was made at a negative charge, since the search stops where PBEsol shows no level of the defect's own for more electrons, so such a state isn't ruled out.", "With the Fermi level less than 0.39 eV above the valence-band top its energy is below zero, so it would form until it had pushed the Fermi level back.", "Another form of this crystal is 1 meV per atom lower, so this one may be unstable to a distortion that this supercell can't hold."]}, "run_times": {"this_property": ["Our DFT code, r²SCAN single point, 2 runs (8 atoms): 8 s (45 k-points) and 16 s (144 k-points) on 4 vCPUs (AMD EPYC).", "Our DFT code, r²SCAN single point with band energies, 3 runs (8 atoms): from 9 s (45 k-points, bands at 4 k-points) to 16 s (45 k-points, bands at 48 k-points) on 4 vCPUs (AMD EPYC), summing to 37 s.", "Our DFT code, HSE06 single point with band energies (8 atoms, 45 k-points, bands at 2 k-points): 67 s on 16 vCPUs (AMD EPYC).", "Our DFT code, r²SCAN DFPT Γ-point phonons, permittivity and Born charges with their ground state (8 atoms, 54 k-points, 128-point k-mesh for the density and further k-points of its own for the field's response): 78 s on 16 vCPUs (AMD EPYC).", "pydefect, finite-size charge corrections, 9 runs: 2 to 3 s each on 4 vCPUs (Intel Xeon), summing to 20 s.", "Its runs, timed or not, include those on the perfect crystal, and any on an element, but not those behind its hull of competing phases."]}}